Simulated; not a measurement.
{"material": "amorphous Y₂O₃ on monolayer MoSe₂", "family": "amorphous insulators on monolayer channels", "design": {"channel": "MoSe2", "host": "Y", "guest": null, "share": 0.4, "nitrogen": 0}, "what": "one periodic stack of amorphous Y₂O₃ and monolayer MoSe₂, with two interfaces", "formula": "Mo12Y46H8O73Se24", "method": "A stack is periodic, with one perfect trigonal prismatic sheet of 12 formula units between the two faces of a film of the insulator. The film was melted and quenched alone by the learned potential PET-MAD, with every mass set to 25 u, and four hydrogens on each face, which extra anions balance (two H₂O in an oxide). Restraints kept it within 21 Å, the anions apart, and each hydrogen on an anion near its face. That potential, with D3's dispersion, laid the sheet on the film and set the stack's height. Then r²SCAN+rVV10 relaxed its atoms for up to about eight steps at Γ, and r²SCAN at one other k-point lined up the sheet and the film's middle by the potentials at their atoms. The insulator's edges are medians over 6 cells of the glass alone, which PET-MAD quenched and r²SCAN relaxed. They are from PBE0 with 1/ε∞ of exact exchange, in one snapshot of PET-MAD's zero-point and 300 K vibrations. The sheet is cut from the 2H crystal, as r²SCAN+rVV10 relaxes that. Its edges are the free sheet's in HSE06, each moved as spin–orbit coupling moves r²SCAN's. The code is our DFT code, but for the crystal, the spin–orbit shifts and the glass's ε∞, which are VASP's.", "check_against_measurements": {"summary": "This method failed its check, against 20 barriers for holes by photoemission on MoS₂ and WS₂ of one or more layers. A change of insulator was 1.31 eV off (root mean square), where 0.5 was allowed and predicting no change gives 1.28. The values were 1.0 eV off, and the worst, one each of TiO₂ and ZnO, 2.5 eV. Three changes of channel on silica were 0.95 eV off, against 0.57. Six conduction edges by internal photoemission were from 0.4 eV too low to 1.4 eV too high. These figures are from before hydrogen was tethered to the anions in the melt. The channel's gap, which the barrier for electrons subtracts, is unchecked, as are the density, the permittivity and the bonds.", "properties": {}}, "caveats": ["The barriers rest on the dipoles of the film's faces, which the potential and the assumed amount of hydrogen set, and the standard errors leave that out. The potential feels no long-range field, and nothing keeps a film unpolarised. So a stack's barriers are for the film's middle, between faces whose own can differ by 2 eV. An insulator that is grown on a sheet may meet it quite differently, and its screening of the sheet's gap isn't included.", "A stack has a gap if r²SCAN gives it over 0.3 eV at its one k-point. The others are averaged in, and the mean is unsound if they are the majority.", "By our own rule, a cell is partly crystallised if its cations' strongest Bragg peak is over half a perfect crystal's. Glassy ones have 0.15 to 0.4 of it, and some lie between.", "The hybrid's gaps of these glasses can miss those of real films by about 2 eV either way. Silica's is 9.9 eV against a measured 8.9 (Afanas'ev and Stesmans, 2000).", "The quick quench leaves defects in some films, such as molecules of water, or silicon with under four anions."], "this_stack": {"electron_barrier_ev": 2.951, "hole_barrier_ev": 0.714, "r2scan_gap_at_one_k_point_ev": 1.305}, "mean_of_all_stacks": {"electron_barrier_ev": 2.875, "hole_barrier_ev": 0.791, "percent_with_a_gap": 100.0}, "partly_crystallised": false, "strongest_bragg_peak_of_the_cations": 0.32, "closest_pair_across_without_hydrogen": {"atoms": "Se–O", "angstrom": 2.81}, "hydrogens_on_no_anion": 0, "oxygens_with_two_or_more_hydrogens": 0, "quench_ps": 14.4, "structure_from_learned_potential": {"lattice_angstrom": [[11.46, 0.0, 0.0], [-5.73, 9.924, 0.0], [0.0, 0.0, 25.01]], "sites_fractional": [["Mo", 0.1801, 0.6797, 0.0673], ["Se", 0.8494, 0.348, 0.0003], ["Se", 0.8482, 0.3475, 0.1327], ["Mo", 0.3485, 0.0137, 0.0674], ["Se", 0.015, 0.6809, 0.0011], ["Se", 0.0134, 0.6783, 0.1342], ["Mo", 0.1824, 0.1808, 0.0673], ["Se", 0.8507, 0.8473, 0.0015], ["Se", 0.8465, 0.8465, 0.1335], ["Mo", 0.348, 0.5154, 0.0667], ["Se", 0.0163, 0.1805, 0.0006], ["Se", 0.0163, 0.1812, 0.1335], ["Mo", 0.515, 0.8469, 0.0666], ["Se", 0.1805, 0.5142, 0.0006], ["Se", 0.1811, 0.5136, 0.1331], ["Mo", 0.5159, 0.3515, 0.0654], ["Se", 0.18, 0.0091, 0.0028], ["Se", 0.1824, 0.0146, 0.1341], ["Mo", 0.6815, 0.6808, 0.0666], ["Se", 0.3484, 0.3503, 0.0008], ["Se", 0.3495, 0.3496, 0.1326], ["Mo", 0.8506, 0.0141, 0.0669], ["Se", 0.515, 0.6815, 0.0003], ["Se", 0.5148, 0.6812, 0.1329], ["Mo", 0.683, 0.1827, 0.0663], ["Se", 0.3476, 0.8468, 0.001], ["Se", 0.3483, 0.8461, 0.1328], ["Mo", 0.8481, 0.5143, 0.0668], ["Se", 0.5143, 0.1805, 0.0003], ["Se", 0.5162, 0.1874, 0.1306], ["Mo", 0.014, 0.8451, 0.0686], ["Se", 0.6835, 0.5162, 0.9996], ["Se", 0.6808, 0.5148, 0.1325], ["Mo", 0.0152, 0.3474, 0.0669], ["Se", 0.6833, 0.0147, 0.0002], ["Se", 0.6833, 0.0145, 0.1319], ["Y", 0.7905, 0.826, 0.3419], ["Y", 0.4436, 0.4424, 0.3519], ["O", 0.9782, 0.846, 0.8382], ["O", 0.944, 0.8273, 0.5562], ["O", 0.7093, 0.0335, 0.694], ["Y", 0.9384, 0.447, 0.448], ["O", 0.5431, 0.69, 0.7651], ["O", 0.417, 0.4267, 0.4415], ["Y", 0.5391, 0.6571, 0.4551], ["Y", 0.1535, 0.1671, 0.2874], ["Y", 0.9477, 0.2422, 0.3507], ["O", 0.8532, 0.2489, 0.2702], ["Y", 0.495, 0.8368, 0.3585], ["Y", 0.7368, 0.0469, 0.5969], ["O", 0.6302, 0.8416, 0.2959], ["O", 0.8046, 0.7745, 0.7223], ["Y", 0.7655, 0.7449, 0.809], ["O", 0.9113, 0.0548, 0.3058], ["O", 0.4836, 0.3016, 0.5629], ["Y", 0.4451, 0.4974, 0.719], ["O", 0.3706, 0.2813, 0.2775], ["O", 0.054, 0.7208, 0.7002], ["Y", 0.5714, 0.8108, 0.6875], ["Y", 0.5832, 0.3097, 0.6428], ["O", 0.9446, 0.1642, 0.6222], ["Y", 0.025, 0.0352, 0.5836], ["O", 0.4884, 0.2006, 0.845], ["O", 0.8337, 0.0012, 0.5327], ["O", 0.252, 0.9729, 0.7727], ["O", 0.5243, 0.6253, 0.5469], ["Y", 0.2278, 0.7477, 0.4668], ["O", 0.955, 0.3305, 0.5153], ["Y", 0.2684, 0.1423, 0.7234], ["O", 0.5119, 0.9126, 0.8301], ["Y", 0.4644, 0.0266, 0.7742], ["O", 0.0106, 0.4334, 0.6635], ["Y", 0.5649, 0.3886, 0.4821], ["O", 0.4275, 0.6194, 0.65], ["O", 0.1724, 0.6384, 0.7941], ["O", 0.1708, 0.1516, 0.5168], ["O", 0.7245, 0.3867, 0.7107], ["O", 0.2235, 0.4357, 0.5734], ["Y", 0.1383, 0.0725, 0.4257], ["O", 0.7318, 0.2497, 0.6145], ["O", 0.5713, 0.3238, 0.3517], ["O", 0.7583, 0.8691, 0.6299], ["O", 0.0399, 0.194, 0.4266], ["O", 0.1869, 0.208, 0.7958], ["Y", 0.729, 0.691, 0.5826], ["O", 0.4505, 0.1223, 0.6891], ["Y", 0.1104, 0.3563, 0.8039], ["O", 0.3148, 0.4845, 0.842], ["O", 0.4574, 0.1667, 0.4609], ["O", 0.2815, 0.7825, 0.3803], ["Y", 0.0733, 0.7544, 0.5921], ["O", 0.1627, 0.9135, 0.4635], ["Y", 0.3851, 0.6942, 0.812], ["Y", 0.7918, 0.5234, 0.3498], ["Y", 0.6078, 0.1887, 0.4031], ["O", 0.7134, 0.6213, 0.4933], ["O", 0.6077, 0.5201, 0.6488], ["Y", 0.3769, 0.3324, 0.8469], ["Y", 0.7012, 0.0353, 0.2641], ["O", 0.4701, 0.3471, 0.7659], ["O", 0.7935, 0.186, 0.4161], ["O", 0.7412, 0.8727, 0.8811], ["Y", 0.0776, 0.7684, 0.7874], ["O", 0.2193, 0.1711, 0.8989], ["O", 0.5307, 0.0563, 0.2302], ["Y", 0.109, 0.808, 0.3448], ["O", 0.1588, 0.6822, 0.2893], ["Y", 0.3134, 0.0609, 0.5267], ["O", 0.6987, 0.1962, 0.7867], ["Y", 0.5253, 0.2272, 0.2762], ["O", 0.6093, 0.5081, 0.856], ["O", 0.9798, 0.2343, 0.7362], ["O", 0.9259, 0.9083, 0.42], ["O", 0.7266, 0.4163, 0.265], ["O", 0.8612, 0.5791, 0.6086], ["O", 0.1579, 0.5146, 0.4409], ["O", 0.3151, 0.872, 0.5416], ["O", 0.5754, 0.0605, 0.3312], ["O", 0.7318, 0.4006, 0.4367], ["O", 0.3938, 0.8332, 0.7197], ["O", 0.408, 0.6144, 0.3625], ["Y", 0.8318, 0.6085, 0.6964], ["O", 0.8375, 0.5912, 0.7863], ["Y", 0.8121, 0.2506, 0.7053], ["Y", 0.1207, 0.3109, 0.6656], ["O", 0.6548, 0.6043, 0.3683], ["O", 0.8447, 0.9711, 0.7918], ["Y", 0.1477, 0.3492, 0.493], ["O", 0.9059, 0.7309, 0.3135], ["O", 0.3269, 0.3188, 0.6659], ["O", 0.4062, 0.7276, 0.4816], ["O", 0.2254, 0.7077, 0.6233], ["O", 0.9843, 0.6576, 0.4076], ["O", 0.1728, 0.0328, 0.3421], ["Y", 0.8858, 0.996, 0.7062], ["O", 0.657, 0.8583, 0.4114], ["Y", 0.7443, 0.0531, 0.836], ["Y", 0.0295, 0.0523, 0.8502], ["Y", 0.1839, 0.6202, 0.7018], ["O", 0.9601, 0.4367, 0.3585], ["O", 0.207, 0.979, 0.6064], ["Y", 0.4093, 0.441, 0.594], ["Y", 0.9283, 0.7489, 0.4723], ["O", 0.1725, 0.3413, 0.3289], ["O", 0.9552, 0.1991, 0.8582], ["Y", 0.1927, 0.553, 0.354], ["Y", 0.9255, 0.4241, 0.5856], ["Y", 0.6693, 0.3787, 0.7958], ["O", 0.0881, 0.0836, 0.6761], ["Y", 0.3636, 0.9292, 0.6429], ["O", 0.2394, 0.4692, 0.7312], ["O", 0.0273, 0.6233, 0.5172], ["Y", 0.3824, 0.704, 0.5696], ["O", 0.5202, 0.8949, 0.6113], ["Y", 0.8313, 0.0328, 0.4517], ["H", 0.1067, 0.6435, 0.2574], ["H", 0.4931, 0.0251, 0.1953], ["H", 0.7637, 0.4695, 0.2332], ["H", 0.8353, 0.3229, 0.2671], ["H", 0.6444, 0.523, 0.8919], ["H", 0.223, 0.1662, 0.9371], ["H", 0.7047, 0.8375, 0.9157], ["H", 0.489, 0.1586, 0.8782]]}, "structure_after_r2scan": {"lattice_angstrom": [[11.46, 0.0, 0.0], [-5.73, 9.924, 0.0], [0.0, 0.0, 25.01]], "sites_fractional": [["Mo", 0.2041, 0.6977, 0.0679], ["Se", 0.8728, 0.3652, 0.0015], ["Se", 0.8728, 0.3666, 0.135], ["Mo", 0.3737, 0.0327, 0.0694], ["Se", 0.0385, 0.6996, 0.0017], ["Se", 0.038, 0.6965, 0.1353], ["Mo", 0.2065, 0.1999, 0.0689], ["Se", 0.8747, 0.8674, 0.0018], ["Se", 0.8712, 0.8652, 0.1355], ["Mo", 0.372, 0.5331, 0.0677], ["Se", 0.0406, 0.1988, 0.0018], ["Se", 0.0403, 0.1995, 0.1357], ["Mo", 0.5389, 0.8654, 0.0681], ["Se", 0.2041, 0.5316, 0.0012], ["Se", 0.2056, 0.5321, 0.1347], ["Mo", 0.5388, 0.3681, 0.0668], ["Se", 0.2048, 0.0296, 0.0047], ["Se", 0.2061, 0.0326, 0.1361], ["Mo", 0.7063, 0.701, 0.0678], ["Se", 0.3706, 0.3661, 0.0011], ["Se", 0.374, 0.3684, 0.1344], ["Mo", 0.8742, 0.0329, 0.0687], ["Se", 0.5389, 0.6997, 0.0012], ["Se", 0.5389, 0.6989, 0.1345], ["Mo", 0.7061, 0.2007, 0.0685], ["Se", 0.3721, 0.8661, 0.0019], ["Se", 0.3705, 0.8623, 0.1338], ["Mo", 0.8727, 0.5322, 0.0678], ["Se", 0.5386, 0.1987, 0.0016], ["Se", 0.5401, 0.205, 0.1338], ["Mo", 0.0377, 0.8638, 0.0697], ["Se", 0.7071, 0.5346, 0.001], ["Se", 0.7055, 0.5334, 0.1337], ["Mo", 0.0388, 0.3649, 0.0684], ["Se", 0.7072, 0.0337, 0.0022], ["Se", 0.706, 0.0327, 0.1345], ["Y", 0.7703, 0.8137, 0.3426], ["Y", 0.4233, 0.4342, 0.3525], ["O", 0.9871, 0.8493, 0.8419], ["O", 0.9415, 0.8228, 0.5538], ["O", 0.7092, 0.0329, 0.6968], ["Y", 0.9202, 0.4242, 0.4466], ["O", 0.5504, 0.6976, 0.7616], ["O", 0.3972, 0.4203, 0.4434], ["Y", 0.538, 0.652, 0.4579], ["Y", 0.1305, 0.1536, 0.2854], ["Y", 0.9261, 0.2269, 0.3489], ["O", 0.8253, 0.2324, 0.2686], ["Y", 0.4732, 0.816, 0.3646], ["Y", 0.7362, 0.0482, 0.5984], ["O", 0.6078, 0.8275, 0.2987], ["O", 0.8285, 0.7784, 0.7249], ["Y", 0.7771, 0.7479, 0.8103], ["O", 0.8896, 0.0402, 0.3044], ["O", 0.4929, 0.3247, 0.5636], ["Y", 0.4527, 0.5029, 0.7174], ["O", 0.3501, 0.2709, 0.2765], ["O", 0.0663, 0.7197, 0.7047], ["Y", 0.5628, 0.8131, 0.6849], ["Y", 0.5889, 0.3177, 0.6407], ["O", 0.9458, 0.1604, 0.6246], ["Y", 0.0231, 0.0322, 0.5824], ["O", 0.4928, 0.2074, 0.8469], ["O", 0.8287, 0.9954, 0.5345], ["O", 0.2566, 0.9788, 0.7742], ["O", 0.5305, 0.6472, 0.5487], ["Y", 0.2035, 0.7207, 0.4593], ["O", 0.9549, 0.3196, 0.5138], ["Y", 0.2775, 0.1513, 0.7252], ["O", 0.5163, 0.9181, 0.8307], ["Y", 0.4701, 0.0326, 0.7758], ["O", 0.0164, 0.4294, 0.6643], ["Y", 0.5524, 0.3794, 0.4807], ["O", 0.4118, 0.618, 0.6505], ["O", 0.1753, 0.6313, 0.7964], ["O", 0.1604, 0.1354, 0.5123], ["O", 0.7256, 0.3887, 0.7113], ["O", 0.2366, 0.4603, 0.5601], ["Y", 0.1187, 0.0571, 0.4226], ["O", 0.7375, 0.2515, 0.6153], ["O", 0.5459, 0.3077, 0.3536], ["O", 0.753, 0.8659, 0.6328], ["O", 0.0258, 0.1823, 0.4228], ["O", 0.1981, 0.2237, 0.7959], ["Y", 0.7281, 0.6911, 0.5838], ["O", 0.4534, 0.1288, 0.6895], ["Y", 0.116, 0.3715, 0.8076], ["O", 0.3203, 0.4943, 0.847], ["O", 0.4571, 0.156, 0.4657], ["O", 0.2576, 0.7632, 0.373], ["Y", 0.0734, 0.7465, 0.5857], ["O", 0.149, 0.8967, 0.4553], ["Y", 0.394, 0.7006, 0.811], ["Y", 0.7743, 0.51, 0.3511], ["Y", 0.5939, 0.1761, 0.4032], ["O", 0.7017, 0.6083, 0.4947], ["O", 0.6102, 0.5295, 0.6495], ["Y", 0.3843, 0.3446, 0.8471], ["Y", 0.6726, 0.0189, 0.2675], ["O", 0.475, 0.3537, 0.7667], ["O", 0.7799, 0.1756, 0.4175], ["O", 0.7237, 0.8613, 0.8786], ["Y", 0.0847, 0.7671, 0.7902], ["O", 0.2329, 0.177, 0.901], ["O", 0.5125, 0.0518, 0.2255], ["Y", 0.0879, 0.7964, 0.344], ["O", 0.1183, 0.6644, 0.2837], ["Y", 0.2937, 0.0347, 0.5205], ["O", 0.702, 0.1993, 0.7883], ["Y", 0.5032, 0.2181, 0.2775], ["O", 0.6157, 0.5154, 0.856], ["O", 0.9776, 0.2367, 0.742], ["O", 0.91, 0.8935, 0.4197], ["O", 0.7026, 0.4054, 0.2653], ["O", 0.8674, 0.5745, 0.6103], ["O", 0.1389, 0.4987, 0.4325], ["O", 0.2816, 0.8406, 0.5338], ["O", 0.5516, 0.0399, 0.3329], ["O", 0.718, 0.3899, 0.4344], ["O", 0.3927, 0.835, 0.7225], ["O", 0.3805, 0.597, 0.3535], ["Y", 0.8465, 0.6103, 0.6975], ["O", 0.8477, 0.5912, 0.7889], ["Y", 0.8127, 0.2517, 0.7061], ["Y", 0.1175, 0.3013, 0.6738], ["O", 0.6333, 0.5916, 0.3724], ["O", 0.8588, 0.9728, 0.7933], ["Y", 0.1517, 0.3484, 0.4856], ["O", 0.8826, 0.7156, 0.3144], ["O", 0.3277, 0.3236, 0.6648], ["O", 0.3978, 0.725, 0.4714], ["O", 0.2254, 0.711, 0.6235], ["O", 0.9693, 0.6408, 0.4061], ["O", 0.1533, 0.0207, 0.3386], ["Y", 0.8849, 0.9889, 0.7067], ["O", 0.6496, 0.8479, 0.4125], ["Y", 0.7544, 0.0556, 0.8332], ["Y", 0.0464, 0.0612, 0.8469], ["Y", 0.1911, 0.6174, 0.701], ["O", 0.9316, 0.4181, 0.3545], ["O", 0.2046, 0.9735, 0.6033], ["Y", 0.407, 0.4531, 0.5931], ["Y", 0.9129, 0.7321, 0.4708], ["O", 0.1445, 0.3261, 0.3237], ["O", 0.9632, 0.1978, 0.8612], ["Y", 0.166, 0.5393, 0.3451], ["Y", 0.9338, 0.4192, 0.5846], ["Y", 0.674, 0.3824, 0.7962], ["O", 0.0913, 0.0833, 0.68], ["Y", 0.3527, 0.9295, 0.6482], ["O", 0.2453, 0.4689, 0.7352], ["O", 0.0102, 0.6031, 0.5141], ["Y", 0.374, 0.7099, 0.5646], ["O", 0.5113, 0.904, 0.6105], ["Y", 0.8222, 0.0247, 0.4531], ["H", 0.0455, 0.6186, 0.2587], ["H", 0.4281, 0.9691, 0.2233], ["H", 0.7383, 0.464, 0.2349], ["H", 0.8139, 0.3105, 0.2671], ["H", 0.6529, 0.5346, 0.8917], ["H", 0.2701, 0.1264, 0.9168], ["H", 0.6598, 0.8189, 0.9071], ["H", 0.5107, 0.1707, 0.8784]]}, "definitions": "The barrier for holes is the channel's valence edge less the insulator's, and that for electrons is the insulator's conduction edge less the channel's. By our own rule, the glass's valence edge passes over one filled level for every 20 anions, which in oxides usually puts it 0.2 to 0.7 eV under the highest, and with nitrogen can put it further. Its conduction edge passes over up to as many empty levels that are spread over fewer than ten atoms.", "run_times": ["r²SCAN and HSE06 on the channel in our DFT code, 2 runs (3 to 12 atoms): 10 to 58 s each on 16 vCPUs (AMD EPYC).", "melt, quench and vibrations of the glass with PET-MAD, 6 runs (100 atoms): 794 to 1,457 s each on 4 vCPUs (AMD EPYC, Intel Xeon).", "r²SCAN relaxation of the glass in our DFT code, 6 runs (100 atoms): 71 to 793 s each on 16 vCPUs (AMD EPYC, Intel Xeon).", "levels of the glass in our DFT code, once with HSE06 and twice with dielectric-dependent PBE0, 6 runs (100 atoms): 268 to 374 s each on 16 vCPUs (AMD EPYC, Intel Xeon).", "melt and quench of the film with PET-MAD, 16 runs (127 atoms): 957 to 2,877 s each on 4 vCPUs (AMD EPYC, Intel Xeon).", "relaxation of the sheet on the film with PET-MAD and D3, 16 runs (163 atoms): 253 to 617 s each on 4 vCPUs (AMD EPYC, Intel Xeon).", "r²SCAN+rVV10 relaxation of the stack in our DFT code, 16 runs (163 atoms): 69 to 204 s each on 16 vCPUs (AMD EPYC, Intel Xeon)."]}